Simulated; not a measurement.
{"formula": "Ni2Pt8Cu", "space_group": "C2/m", "property": "magnetic ground state among collinear orders", "method": {"name": "r²SCAN", "program": "dft", "known_error": "On metals of V to Ni other than oxides and halides in our tests, it told rightly whether a magnet has a net moment or is an antiferromagnet in 82 of 96, made strong magnets' net moments 14% too large on average, and gave moments to 13 of 22 that have no magnetic order. Its competing phases and elements may have used any of our builds. Put on one zero, their energies agreed within 0.13 meV per atom in nine of ten, but about one magnetic run in fifty ended in another state."}, "notes": ["The moments are spins alone, and a site's is that within a sphere whose radius is about 0.4 of its atom's shortest bond.", "A label such as Pt1 counts that element's sites, in the structure's order.", "The values with spin–orbit coupling rest on a further run, with no atom moved and the spins started along c. All the others leave it out.", "Moments that are too large can reverse the polarisation's sign, as they do in iron.", "In our tests r²SCAN made most magnetic metals' net moments too large, a few by over half. A weak moment can be several times too large, and even a large one may not be real."], "caution": "Some of these results are doubtful; see the notes after them.", "values": {"magnetic_order": "ferromagnetic", "kind_of_order_is_decided_in_this_method": true, "net_moment_μB_per_formula_unit": 3.81, "magnetisation_T": 0.28, "site_moments_μB": {"Ni": 1.1, "Pt1": 0.25, "Pt2": 0.19, "Pt3": 0.27, "Pt4": 0.18}, "spin_polarisation_at_fermi_level_percent": -22, "with_spin_orbit": {"sizes_of_spin_moments_μB": {"Ni": 1.04, "Pt": 0.2}, "net_spin_moment_μB_per_formula_unit": 3.51}, "without_it_on_the_same_k_points": {"sizes_of_spin_moments_μB": {"Ni": 1.09, "Pt": 0.22}, "net_spin_moment_μB_per_formula_unit": 3.74}, "list_of_orders": [{"order": "parallel spins", "energy_meV_per_magnetic_atom": 0}, {"order": "spins opposed in none of the Ni–Ni pairs at 2.76 Å, none at 4.71 Å and all at 6.04 Å", "energy_meV_per_magnetic_atom": 13.9}, {"order": "spins opposed in none of the Ni–Ni pairs at 2.76 Å, half at 4.71 Å and all at 6.04 Å", "energy_meV_per_magnetic_atom": 26}, {"order": "spins opposed in none of the Ni–Ni pairs at 2.76 Å, all at 4.71 Å and none at 6.04 Å", "energy_meV_per_magnetic_atom": 26}, {"order": "spins opposed in all of the Ni–Ni pairs at 2.76 Å, none at 4.71 Å and none at 6.04 Å", "energy_meV_per_magnetic_atom": 27}]}, "structure": {"cell": {"a": 13.859, "b": 3.86, "c": 6.115, "beta": 106.03}, "sites": [["Ni", "4i", 0.2734, 0, 0.3619], ["Pt", "4i", 0.0971, 0, 0.4568], ["Pt", "4i", 0.181, 0, 0.9209], ["Pt", "4i", 0.3584, 0, 0.8022], ["Pt", "4i", 0.4535, 0, 0.2701], ["Cu", "2a", 0, 0, 0]], "relaxed_in": "r²SCAN", "starting_structure": "a calculated one from the Alexandria database"}, "ground_state": {"method": "r²SCAN", "program": "dft", "energy_above_hull_meV_per_atom": 26}, "notes_on_the_results": {"notes": ["By their coarse meshes of k-points, the list's energies can be several meV off.", "The polarisation is averaged over about 0.1 eV, and is negative since it favours the minority spin.", "This is the lowest state found from 14 collinear starts. The list's distances and energies, per Ni, are from rougher runs with fewer k-points, on the structure relaxed from parallel spins. With the two compared states relaxed and with the full k-points, the best other state lies 11.6 meV per Ni higher. The list leaves out further states, from +37 up."]}}